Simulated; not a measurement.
{"formula": "In2TeCl", "space_group": "Pmmn", "property": "optical response and colour of a metal", "method": {"name": "r²SCAN+rVV10", "program": "dft", "known_error": "In our tests on 21 metals, its reflectance near 633 nm missed the measured one by 4 percentage points in the median, but by 19 to 28 in copper, TiN and AuAl₂, and in an earlier test by 38 in VN."}, "notes": ["The spectrum is that of independent particles, without local fields or spin–orbit coupling. The free electrons' damping isn't calculated, but taken as 0.1 eV. The transitions between bands are smeared by 0.1 eV, and their lifetimes, which would smooth peaks and dips, are left out.", "A reflectance is a flat surface's at normal incidence, and the colour is that of its mirror reflection in daylight. They and ε are means over polarisations. The film is free-standing and has that mean ε, and the sunlight is AM1.5G. The sphere is far smaller than the wavelength, and a value for a range is a mean over photon energy. The dip is the lowest clear local minimum from 390 to 750 nm, and its place is only rough.", "The lowest plasmon is taken as the first energy at which ε₁ rises through zero with an ε₂ under 2, or under 5 if that zero is sharp. The strongest peak of energy loss can lie far higher. Over 8 eV ε₁ often grazes zero, so the plasmon can be many eV wide, and another zero could have counted. Its energy hasn't been tested against measurement."], "values": {"unscreened_plasma_energy_of_free_electrons_eV": 3.34, "least_unscreened_plasma_energy_over_polarisations_eV": 1.54, "polarisation_of_plasmon_and_onset": "along b", "lowest_plasmon_eV": 12.67, "interband_onset_eV": 0.55, "reflectance_percent": {"450 nm": 36, "550 nm": 39, "633 nm": 38, "650 nm": 37}, "permittivity_at_633_nm": {"ε1": 9.6, "ε2": 8.6}, "dip_in_reflectance": {"wavelength_nm": 410, "reflectance_percent": 34}, "interband_ε2": {"0.5 eV": 2.0, "0.75 eV": 1.5, "1 eV": 0.86, "1.25 eV": 1.9, "1.5 eV": 4.7, "2 eV": 8.8, "3 eV": 10, "5 eV": 7.0}, "colour_CIELAB": {"L*": 68, "a*": -1, "b*": 3, "C*": 4}, "sunlight_absorbed_by_an_opaque_piece_percent": 61, "daylight_through_a_10_nm_film_percent": 40, "width_of_hyperbolic_range_eV": 0.69, "absorption_of_a_small_sphere_in_water_um2_per_um3": {"400 to 700 nm": 14, "700 to 1350 nm": 6.4}, "mean_interband_ε2_from_800_to_2500_nm": 2.0}, "structure": {"origin_choice": 2, "cell": {"a": 4.545, "b": 5.918, "c": 8.95}, "sites": [["In", "2a", 0.25, 0.25, 0.0984], ["In", "2a", 0.25, 0.25, 0.5956], ["Te", "2b", 0.25, 0.75, 0.142], ["Cl", "2b", 0.25, 0.75, 0.684]], "relaxed_in": "r²SCAN+rVV10", "starting_structure": "a calculated one from the Alexandria database"}, "ground_state": {"method": "r²SCAN+rVV10", "program": "dft", "energy_above_hull_meV_per_atom": 99, "magnetic_order": "none"}, "notes_on_the_results": {"notes": ["The free electrons' plasma energy is 3.34 eV (1.8 along a, 5.3 along b and 1.5 along c). The plasmon is given for light polarised along b, where the crystal conducts best. That polarisation's ε₁ first rises through zero at 1.40 eV, but with an ε₂ of 5.0 that is too damped to count as a plasmon. The lowest zero that is sharp, or has little loss, is the plasmon at 12.67 eV.", "Up to 8 eV, the mean ε₂ of the transitions between bands has a local peak of 11 at 3.4 eV. For light polarised along b, the ε₂ of the transitions between bands first reaches 1 at 0.55 eV. A clear window, in which it stays under 1 just above the plasmon, is looked for only where the plasmon lies under 5 eV.", "Between 0.5 and 5 eV, a small sphere of it in water absorbs with its most prominent peak at 1.27 eV, where its cross-section for each volume is 14 μm² per μm³ and ε is −3.8 + 3.4i for the polarisation that absorbs most. By 5 eV that cross-section has risen further, to 67. The sphere's plasmon needs ε₁ near −3.5 and a small ε₂.", "From 0.58 eV to 1.27 eV the crystal is hyperbolic: ε₁ is negative for one polarisation and positive for another, and in both larger in size than ε₂. The loss matters least at 0.90 eV, where ε is 8.7 + 1.1i along a, −24 + 4.5i along b and 8.4 + 1.6i along c. Its lower end is set by the positive ε₁, and just beyond it ε is 3.2 + 3.6i along c. Its upper end is set by the negative ε₁, and just beyond it ε is −3.4 + 3.5i along b."]}, "run_times": {"this_property": ["r²SCAN+rVV10 single point with independent-particle optics (8 atoms, 240 k-points, 120-point k-mesh for the optics, 116 bands, k·p interpolation between the k-points): 92 s on 4 vCPUs (Intel Xeon)."]}}